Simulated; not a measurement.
{"formula": "Co2NiPt3", "space_group": "Cmmm", "property": "electric field gradients and quadrupole couplings", "method": {"name": "r²SCAN", "program": "our DFT code", "known_error": "These runs use our DFT code's usual PAW data, as the ground state did."}, "notes": ["The gradients are for atoms at rest. Vzz is the tensor's principal value of largest size. A coupling is the size of eQVzz/h, for the isotope's tabulated quadrupole moment Q (Stone, IAEA, INDC(NDS)-0833, 2021). A site's number counts its element's sites in the structure's order.", "Spin–orbit coupling is left out, which can move the gradients at and beside Pt. In our tests it moved some heavy elements' by next to nothing, and Bi's in Bi₂Se₃ by over half.", "The gradients are those of the magnetic state, whose order, uneven filling of the orbitals or slight distortion can give a site a gradient or an asymmetry that the structure's symmetry forbids. Where it makes a site's atoms differ, the largest is given. An NQR line leaves out the hyperfine field of that order, which would split it.", "The remaining notes are on the crystal's structure and ground state.", "r²SCAN puts the magnetic metals Cr, Fe and Co too low in energy beside many of their compounds, so one that has been made can seem unstable, most of all where that element is among its competing phases.", "r²SCAN can give a metal moments that are too large, or that the real one lacks, and can choose the wrong order."], "caution": "Some of these results are doubtful; see the notes after them.", "values": {"sites": {"Co1": {"Vzz_1e21_V_per_m2": -5.59, "asymmetry": 0.03, "isotope": "59Co", "quadrupole_coupling_size_MHz": 56.8, "highest_NQR_line_MHz": 12.2}, "Co2": {"Vzz_1e21_V_per_m2": 1.4, "asymmetry": 0.79, "isotope": "59Co", "quadrupole_coupling_size_MHz": 14.2, "highest_NQR_line_MHz": 2.85}, "Co3": {"Vzz_1e21_V_per_m2": -5.11, "asymmetry": 0.02, "isotope": "59Co", "quadrupole_coupling_size_MHz": 51.9, "highest_NQR_line_MHz": 11.1}, "Ni": {"Vzz_1e21_V_per_m2": 2.64, "asymmetry": 0.17, "isotope": "61Ni", "quadrupole_coupling_size_MHz": 10.3, "highest_NQR_line_MHz": 5.19}, "Pt1": {"Vzz_1e21_V_per_m2": 8.24, "asymmetry": 0.18, "Vzz_axis": "along c"}, "Pt2": {"Vzz_1e21_V_per_m2": 8.5, "asymmetry": 0.09, "Vzz_axis": "along c"}}}, "structure": {"cell": {"a": 3.806, "b": 11.413, "c": 7.337}, "sites": [["Co", "2a", 0, 0, 0], ["Co", "2d", 0, 0, 0.5], ["Co", "4i", 0, 0.3336, 0], ["Ni", "4j", 0, 0.3349, 0.5], ["Pt", "4l", 0, 0.5, 0.2499], ["Pt", "8n", 0, 0.167, 0.251]], "relaxed_in": "r²SCAN", "starting_structure": "a calculated one from the Alexandria database"}, "ground_state": {"method": "r²SCAN", "program": "our DFT code", "energy_above_hull_meV_per_atom": 1, "magnetic_order": "ferromagnetic"}, "notes_on_the_results": {"notes": ["By Löwdin's projections in our DFT code, Pt1's d orbitals hold 9.03 electrons, and dxy + dx²−y² − (dxz + dyz)/2 − dz² is −0.07, with z along the axis of Vzz; Pt2's d orbitals hold 9.03 electrons, and dxy + dx²−y² − (dxz + dyz)/2 − dz² is −0.07, with z along the axis of Vzz. These counts move charge from anions to cations, so they compare only between sites with like neighbours, and to about 0.03 electron. A positive imbalance makes Vzz more positive, but uneven p orbitals, which aren't counted, often outweigh it.", "The gradient at Pt1 and Pt2 is what is left of large parts that cancel.", "The gradient at Ni is less sure than the known error says. In our repeats of gradients over 0.3 × 10²¹ V/m² that passed our other checks, our DFT code's and VASP's sizes differed by over a quarter at 17 of 48 sites of Ni, against 4% of the sites of most other elements.", "At Co1, Co2, Co3 and Ni, a coarser mesh of k-points may change the gradient by up to a quarter, or by 0.04 × 10²¹ V/m² where it is small.", "We haven't compared a gradient at Pt1 and Pt2 with measurement, so the known error doesn't cover it."]}, "run_times": {"this_property": ["Our DFT code, r²SCAN single point with electric field gradients (12 atoms, 1,152 k-points, spin-polarised): 2.9 min on 16 vCPUs (Intel Xeon).", "Our DFT code, r²SCAN single point with electric field gradients on a coarser k-mesh as a check (12 atoms, 540 k-points, spin-polarised): 4.4 min on 4 vCPUs (Intel Xeon).", "Our DFT code, r²SCAN single point (12 atoms, 540 k-points, spin-polarised): 2.4 min on 16 vCPUs (Intel Xeon).", "Together these used 1.7 vCPU-hours."]}}